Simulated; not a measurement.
{"formula": "C6H7IN2S", "space_group": "P-1", "property": "spin–orbit splittings at the band edges", "method": {"name": "r²SCAN with spin–orbit coupling", "program": "dft", "known_error": "In our tests on 11 semiconductors with no atom heavier than tellurium, r²SCAN's split-off energies were typically 5% under the measured ones (in Carrier and Wei, arXiv:cond-mat/0403409), while its gaps are usually too narrow, and its spin splittings have had only one test against measurement (Sakano et al., arXiv:1205.3005)."}, "notes": ["The bands, and so the gap, were made self-consistent with spin–orbit coupling, with no atom moved.", "The crystal has an inversion, which with time reversal keeps every level twofold, so no band's spins are split.", "Coordinates of k are in the reciprocal axes of the conventional cell.", "The remaining notes are on the crystal's structure and ground state.", "With spin–orbit coupling a gap in r²SCAN+rVV10 is usually too narrow, so it needn't be nearer the real one than the gap without."], "caution": "The crystal's structure or ground state is in some doubt; see the notes after the results.", "values": {"r²SCAN_gap_without_the_coupling_eV": 1.56, "r²SCAN_gap_with_the_coupling_eV": 1.42, "valence_top_at": "zone-boundary point k = (0, 0, 0.5)", "conduction_bottom_at": "Γ", "valence_spin_splitting_meV": 0, "valence_spin_splitting_coefficient_α_eV_Å": 0, "conduction_spin_splitting_meV": 0, "conduction_spin_splitting_coefficient_α_eV_Å": 0}, "structure": {"cell": {"a": 4.339, "b": 8.051, "c": 12.619, "alpha": 101.42, "beta": 95.97, "gamma": 105.86}, "sites": [["C", "2i", 0.0088, 0.3787, 0.3413], ["C", "2i", 0.0335, 0.5735, 0.8396], ["C", "2i", 0.0807, 0.5291, 0.7325], ["C", "2i", 0.1419, 0.2414, 0.3075], ["C", "2i", 0.1812, 0.201, 0.1983], ["C", "2i", 0.2537, 0.1468, 0.3859], ["H", "2i", 0.0263, 0.5898, 0.5743], ["H", "2i", 0.0977, 0.5083, 0.9018], ["H", "2i", 0.1383, 0.2639, 0.05], ["H", "2i", 0.1851, 0.4227, 0.7078], ["H", "2i", 0.1709, 0.9214, 0.2648], ["H", "2i", 0.2911, 0.1013, 0.1636], ["H", "2i", 0.3655, 0.9192, 0.3928], ["N", "2i", 0.0946, 0.2941, 0.1299], ["N", "2i", 0.2706, 0.9865, 0.3437], ["S", "2i", 0.3679, 0.2475, 0.5195], ["I", "2i", 0.4128, 0.208, 0.8919]], "relaxed_in": "r²SCAN+rVV10", "starting_structure": "a measured one from the Crystallography Open Database"}, "ground_state": {"method": "r²SCAN+rVV10", "program": "dft", "energy_above_hull_meV_per_atom": 190, "magnetic_order": "none"}, "notes_on_the_results": {"notes": ["Without the coupling, neither edge is a threefold level that lies clear of the other bands, so no split-off energy is given.", "The remaining notes are on the crystal's structure and ground state.", "In our tests on crystals of molecules, so narrow a gap in r²SCAN+rVV10 was typically 25 to 40% narrower than HSE06's, which may itself be too narrow."]}, "run_times": {"this_property": ["r²SCAN single point, 2 runs (34 atoms): 6 s (30 k-points) and 18 s (112 k-points) on 16 vCPUs (AMD EPYC).", "r²SCAN single point with band energies, 2 runs (34 atoms, 30 k-points): 9 s (bands at 38 k-points) and 12 s (bands at 124 k-points) on 16 vCPUs (AMD EPYC).", "r²SCAN+SOC single point with band energies (34 atoms, 30 k-points, with a search for the band edges over many further k-points): 23 s on 16 vCPUs (AMD EPYC).", "Together these used 18 vCPU-minutes."]}}